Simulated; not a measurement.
{"formula": "ScSiSe3", "space_group": "R-3", "property": "point defect", "of": {"defect": "S on Se's site"}, "method": {"name": "r²SCAN+rVV10 supercell at one k-point, searched from several starting structures in PBEsol, corrected for its size, and set against HSE06's band edges", "program": "VASP 6.6.1, with our DFT code for the band edges and the permittivity, and pydefect 0.10.1 for the correction", "known_error": "This sort of defect wasn't checked systematically, but donors' levels deeper than 0.1 eV were 0.4 eV from measured ones on average, and anion vacancies' 0.6 eV; formation energies were 0.5 eV off for Schottky and Frenkel pairs, nearly all in halides, and a like calculation of neutral oxygen vacancies was 0.8 eV off."}, "notes": ["Charges from +2 to −2 were calculated, in a supercell of 50 atoms whose images lie 10.0 Å apart. There, at one mean-value k-point, away from Γ, VASP relaxed 15 defect structures with PBEsol, and then, with r²SCAN+rVV10, the best at each charge that the defect held. A relaxation stops, often at its first step in the second functional, once it is predicted to gain under 4 meV more in the first or 8 meV in the second, and that gain is counted. One that runs out of steps may have up to 50 meV left. The size correction (after Kumagai and Oba) uses a static permittivity of 5.7 to 14.7 by axis.", "An electron that might trap itself beside it wasn't sought. Only the nearest neighbours are listed, so longer bonds may be left out.", "The remaining notes are on the crystal's structure and ground state.", "The gap in r²SCAN+rVV10 is typically 20 to 30% too narrow, by our tests."], "caution": "Some of these results are doubtful; see the notes after them.", "structure": {"cell": {"a": 6.492, "c": 19.977}, "sites": [["Sc", "6c", 0, 0, 0.1664], ["Si", "6c", 0, 0, 0.4437], ["Se", "18f", -0.0004, 0.34, 0.5857]], "relaxed_in": "r²SCAN+rVV10", "starting_structure": "a guess, made by putting other elements into another crystal's structure, and relaxing or resizing it with learned potentials"}, "values": {"stable_charges": null, "transition_levels": null, "formation_energy_with_fermi_level_at_valence_band_top_eV": null, "formation_energy_with_fermi_level_in_mid_gap_eV": null}, "ground_state": {"method": "r²SCAN+rVV10", "program": "our DFT code", "energy_above_hull_meV_per_atom": 0, "magnetic_order": "none"}, "notes_on_the_results": {"notes": ["The band edges are HSE06's, by our DFT code, 2.0 eV apart. Aligned by the mean electrostatic potential, HSE06's valence-band top lies 0.28 eV below r²SCAN+rVV10's, and its conduction-band bottom 0.29 eV above r²SCAN+rVV10's, whose gap is 1.47 eV with the supercell's settings. Unless it is said below, a deep level stays put while those edges move, so its depth changes by that edge's shift.", "The defect's levels aren't settled, since the search for a trapped hole found only one that has at most a quarter of its orbital on any one atom, and whose depth this method can't give.", "What follows is what came out all the same, and none of it is settled. The states that are counted give no level in the gap.", "At a charge of 0, it has 1 Si at 2.15 Å and 2 Sc at 2.63 Å, where Se had 1 Si at 2.29 Å and 2 Sc at 2.74 Å.", "Formation energy, not settled: 0.11 eV with the Fermi level in mid-gap (0.11 eV at the valence-band top and 0.11 eV at the conduction-band bottom), under the conditions of growth that favour the defect most, with chemical potentials, counted from the elements at 0 K, of −1.15 eV for S and −0.76 eV for Se, in equilibrium with elemental Si, solid SiSe₂ (structure by analogy) and solid Sc₂S₃ from the Materials Project.", "These further numbers aren't settled. At a charge of +1 the search for a trapped hole found one that is bound by 0.20 eV, but only 12% of it lies on its leading atom. The distortion that traps the hole costs 0.31 eV, so that its light would peak at 1.52 eV."]}, "run_times": {"this_property": ["Our DFT code, r²SCAN single point, 2 runs (10 atoms): 7 s (50 k-points) and 13 s (196 k-points) on 4 vCPUs (AMD EPYC).", "Our DFT code, r²SCAN single point with band energies, 4 runs (10 atoms): from 7 s (98 k-points, bands at 4 k-points) to 16 s (50 k-points, bands at 65 k-points) on 4 vCPUs (AMD EPYC), summing to 48 s.", "Our DFT code, HSE06 single point with band energies (10 atoms, 81 k-points, bands at 3 k-points): 13 min on 16 vCPUs (AMD EPYC).", "Our DFT code, r²SCAN DFPT Γ-point phonons, permittivity and Born charges with their ground state (10 atoms, 81 k-points, further k-points of its own for the field's response): 57 s on 16 vCPUs (AMD EPYC).", "pydefect, finite-size charge corrections, 37 runs: 2 to 8 s each on 4 vCPUs, summing to 3.1 min.", "Its runs, timed or not, include those on the perfect crystal, and any on an element, but not those behind its hull of competing phases."]}}